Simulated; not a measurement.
{"formula": "Mg2Ir2Zn3", "space_group": "C2/m", "property": "optical response and colour of a metal", "method": {"name": "r²SCAN", "program": "dft", "known_error": "In our tests on 21 metals, its reflectance near 633 nm missed the measured one by 4 percentage points in the median, but by 19 to 28 in copper, TiN and AuAl₂, and in an earlier test by 38 in VN."}, "notes": ["The spectrum is that of independent particles, without local fields or spin–orbit coupling. The free electrons' damping isn't calculated, but taken as 0.1 eV. The transitions between bands are smeared by 0.1 eV, and their lifetimes, which would smooth peaks and dips, are left out.", "A reflectance is a flat surface's at normal incidence, and the colour is that of its mirror reflection in daylight. They and ε are means over polarisations. The film is free-standing and has that mean ε, and the sunlight is AM1.5G. The sphere is far smaller than the wavelength, and a value for a range is a mean over photon energy. The dip is the lowest clear local minimum from 390 to 750 nm, and its place is only rough.", "The lowest plasmon is taken as the first energy at which ε₁ rises through zero with an ε₂ under 2, or under 5 if that zero is sharp. The strongest peak of energy loss can lie far higher. Over 8 eV ε₁ often grazes zero, so the plasmon can be many eV wide, and another zero could have counted. Its energy hasn't been tested against measurement."], "structure": {"cell": {"a": 9.598, "b": 3.165, "c": 6.798, "beta": 96.54}, "sites": [["Mg", "4i", 0.1279, 0, 0.4258], ["Ir", "4i", 0.4119, 0, 0.2591], ["Zn", "2a", 0, 0, 0], ["Zn", "4i", 0.2928, 0, 0.8691]], "relaxed_in": "r²SCAN", "starting_structure": "a calculated one from the Alexandria database"}, "values": {"unscreened_plasma_energy_of_free_electrons_eV": 4.28, "least_unscreened_plasma_energy_over_polarisations_eV": 3.85, "polarisation_of_plasmon_and_onset": "in the direction in which the crystal conducts best", "lowest_plasmon_eV": 14.22, "interband_onset_eV": null, "reflectance_percent": {"450 nm": 47, "550 nm": 54, "633 nm": 52, "650 nm": 51}, "permittivity_at_633_nm": {"ε1": 4.4, "ε2": 20}, "dip_in_reflectance": {"wavelength_nm": 670, "reflectance_percent": 50}, "interband_ε2": {"0.5 eV": 17, "0.75 eV": 33, "1 eV": 31, "1.25 eV": 27, "1.5 eV": 22, "2 eV": 20, "3 eV": 11, "5 eV": 11}, "colour_CIELAB": {"L*": 78, "a*": -3, "b*": 7, "C*": 8}, "sunlight_absorbed_by_an_opaque_piece_percent": 46, "daylight_through_a_10_nm_film_percent": 24, "width_of_hyperbolic_range_eV": 0.0, "absorption_of_a_small_sphere_in_water_um2_per_um3": {"400 to 700 nm": 16, "700 to 1350 nm": 5.4}, "mean_interband_ε2_from_800_to_2500_nm": 28}, "ground_state": {"method": "r²SCAN", "program": "dft", "energy_above_hull_meV_per_atom": 53, "magnetic_order": "none"}, "notes_on_the_results": {"notes": ["The free electrons' plasma energy is 4.28 eV (4.9 at 3° from a, 4.0 nearly perpendicular to the ab plane and 3.9 along b). The plasmon is given for light polarised in the direction in which the crystal conducts best. That polarisation's ε₁ first rises through zero at 1.03 eV, but with an ε₂ of 28 that is too damped to count as a plasmon. The lowest zero that is sharp, or has little loss, is the plasmon at 14.22 eV.", "Up to 8 eV, the mean ε₂ of the transitions between bands has local peaks of 34 at 0.8 eV and 13 at 4.0 eV. For light polarised in the direction in which the crystal conducts best, the ε₂ of the transitions between bands is already over 1 at 0.3 eV, the lowest energy that is looked at, so no onset is given. A clear window, in which it stays under 1 just above the plasmon, is looked for only where the plasmon lies under 5 eV.", "At 633 nm, by axis, ε is −3.7 + 24i at 36° from c, 5.1 + 20i at 29° from a and 12 + 16i along b. Depending on the polarisation, the reflectance runs from 45 to 59%, a contrast of 15 points by the unrounded values.", "The absorption of a small sphere of it in water has no strong, clear peak between 0.5 and 5 eV, but rises to 52 μm² per μm³ by 5 eV. The sphere's plasmon needs ε₁ near −3.5 and a small ε₂.", "From 0.49 eV to 3.25 eV, ε₁ is negative for one polarisation and positive for another, and that is the widest of several such stretches. But to count as hyperbolic it has to be larger in size than ε₂ in both, and no such range is 0.05 eV wide. Within that stretch it comes nearest at 2.26 eV, where ε is −8.3 + 17i at 29° from c and 7.7 + 16i along b."]}, "run_times": {"this_property": ["r²SCAN single point with independent-particle optics (7 atoms, 588 k-points, 88 bands, k·p interpolation between the k-points): 2.2 min on 4 vCPUs (Intel Xeon)."]}}